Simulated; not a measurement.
{"formula": "CsBr", "space_group": "Pm-3m", "property": "the electronic and static permittivities, Born charges and optical vibrations at Γ", "method": {"name": "the dielectric response, starting from the crystal as relaxed in HSEsol", "program": "our DFT code", "run_in": "HSEsol", "as_run": ["Our DFT code calculated the response to a field and the vibrations at Γ by perturbation theory in HSEsol, for the relaxed crystal."], "by_quantity": ["birefringence: HSEsol, of the electrons alone, at long wavelengths; in size", "refractive index: HSEsol, of the electrons alone, at long wavelengths"], "in_general": "Perturbation theory gives the electronic permittivity and, except in most magnets, the Born charges. Where it can't take the ground state's functional, another stands in. Harmonic vibrations give the ions' part. Against measurements, r²SCAN's electronic permittivity was typically 5% off (HSE06's 2%), at worst 31% high or 66% low, and the top frequency 3%. Across 120 crystals, r²SCAN's static permittivity was typically 4% off below 20, and 21% above. Our DFT code gives the electrons' response and force constants. A repeat uses VASP. Our own scripts take slopes where runs give only forces or Berry phases, impose symmetry and sum rules, find the modes, and apply Gonze and Lee's formulas."}, "notes": ["Our DFT code calculated the response to a field and the vibrations at Γ by perturbation theory in HSEsol, for the relaxed crystal."], "structure": {"cell": {"a": 4.249}, "sites": [["Cs", "1a", 0, 0, 0], ["Br", "1b", 0.5, 0.5, 0.5]], "relaxed_in": "HSEsol", "starting_structure": "a measured one from the Crystallography Open Database"}, "values": {"electronic_permittivity": 2.98, "static_permittivity": 7.5, "refractive_index": 1.725, "birefringence": 0, "lowest_optical_vibration_at_Γ_in_cm⁻¹": 70, "highest_vibration_at_Γ_without_the_longitudinal_shift_in_cm⁻¹": 70, "highest_vibration_at_Γ_with_the_longitudinal_shift_in_cm⁻¹": 111}, "notes_on_the_results": {"notes": ["Electronic permittivity ε∞, with the ions held: 2.98. Well below the gap and above the vibrations, the mean gives a refractive index of 1.725.", "Born charges in e, as means over directions: Cs +1.31, Br −1.31.", "Static permittivity, with the ions free and the cell held: 7.50. The ions' part comes from the vibration at 70 cm⁻¹, whose kinetic energy is 62% Br and 38% Cs.", "Optical vibrations at Γ, without the longitudinal shift, in cm⁻¹: 70* (×3). Those marked * are infrared-active. With the field that a long polar wave brings, the highest frequency in any direction is 111 cm⁻¹."]}, "run_times": {"this_calculation": ["Our DFT code, HSEsol DFPT Γ-point phonons with their ground state (2 atoms, 108 k-points): 55 s on 16 vCPUs (Intel Xeon).", "Our DFT code, HSEsol single point (2 atoms, 32 k-points): 9 s on 16 vCPUs (Intel Xeon).", "Our DFT code, HSEsol DFPT permittivity and Born charges with their ground state (2 atoms, 32 k-points, 32-point k-mesh for the field's response in a reduced basis, 3×3×3 k-mesh for the exact exchange in that response): 66 s on 16 vCPUs (Intel Xeon).", "Together these used 35 vCPU-minutes."]}}